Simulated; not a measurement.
{"formula": "CaPd4Zn2Ga", "space_group": "R-3m", "property": "Bader charges", "method": {"name": "r²SCAN, with Bader's analysis of the density", "program": "our DFT code", "known_error": "In our tests on over 100 crystals, our DFT code's and VASP's mean charges of an element differed by 0.01 e in the median, and by about 0.3 e at most, in perchlorates, where our DFT code's match a calculation with all the electrons."}, "notes": ["Sites are numbered by element in the order of the structure's list, and are given only where an element's atoms differ by 0.05 e or more.", "A Bader charge is not an oxidation state: in a salt it's usually smaller, and in an alloy it also counts how the atoms share the space.", "Our own script averages the atoms' charges, and gives any maximum of the density on a bond between two like atoms of a non-metal or metalloid to those atoms.", "Electrons between the atoms, as in an electride, count as an atom's unless the density has a maximum there."], "values": {"mean_charges_e": {"Ca": 1.4, "Pd": -0.66, "Zn": 0.3, "Ga": 0.63}, "charges_of_unlike_sites_e": {"Pd1": -0.49, "Pd2": -0.83}, "mean_basin_volumes_Å3": {"Ca": 13.4, "Pd": 20.0, "Zn": 13.9, "Ga": 11.6}}, "structure": {"cell": {"a": 4.319, "c": 24.654}, "sites": [["Ca", "3a", 0, 0, 0], ["Pd", "6c", 0, 0, 0.1312], ["Pd", "6c", 0, 0, 0.4012], ["Zn", "6c", 0, 0, 0.2434], ["Ga", "3b", 0, 0, 0.5]], "relaxed_in": "r²SCAN", "starting_structure": "a calculated one from the Alexandria database"}, "ground_state": {"method": "r²SCAN", "program": "our DFT code", "energy_above_hull_meV_per_atom": 109, "magnetic_order": "none"}, "run_times": {"this_property": ["Our DFT code, r²SCAN single point with Bader charges (8 atoms, 722 k-points): 22 s on 4 vCPUs (AMD EPYC)."]}}